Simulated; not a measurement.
{"material": "Sr₀.₅Pb₀.₅ZrO₃/PbZr₀.₂₅Sn₀.₇₅O₃ on BaSnO₃(001)", "family": "junctions of perovskite oxides", "design": {"substrate": "BaSnO3", "face": "001", "first": "Sr0.5Pb0.5ZrO3", "second": "PbZr0.25Sn0.75O3"}, "junction": "Sr₀.₅Pb₀.₅ZrO₃/PbZr₀.₂₅Sn₀.₇₅O₃ on BaSnO₃(001)", "structure": "perovskite", "substrate": "BaSnO₃", "face": "(001)", "method": {"program": "dft", "version": "0.2.0 for most permittivities and relaxations of superlattices", "settings": "PAW at 520 eV. Each layer is relaxed in r²SCAN as a strained bulk crystal. Its band edges are those of a dielectric-dependent hybrid, which is PBE0 with its share of exact exchange set once to the inverse of the layer's electronic permittivity in r²SCAN. r²SCAN adds the shifts from a finer k-mesh and from spin–orbit coupling. The potentials at the atoms of an r²SCAN superlattice line up the two layers, whose middles are held while the interfaces relax, and the barriers are the mean of its two interfaces'."}, "check_against_measurements": {"summary": "The barrier for holes was compared with five measured junctions (Schafranek et al., 2011; Treske et al., 2015; Baniecki et al., 2017; Kim et al., 2019; Hoffmann et al., 2026), which are too few for a verdict. Two of the five are photoemission values that their authors think 0.3 and 0.4 eV too small, and two more junctions were left out since laboratories disagree. Its mean error was 0.58 eV in a value, more than the measured values' mean size of 0.34 eV, and 0.43 eV in a change between two junctions, which beats predicting no change (0.73 eV) only through one of the five. Two barriers calculated as 1.1 eV were measured as 0.16 and 0.30 eV, and one calculated as −0.54 eV as 0.15 eV. HSE06, which hadn't been chosen beforehand, did better on the same five, with 0.37 eV in a value and 0.16 eV in a change. The barrier for electrons did worse than predicting no change, with a mean error of 1.2 eV on six junctions, whose values were derived from valence offsets and gaps, or from tunnelling fits that their authors call underestimates (Kim et al., 2017 and 2019; Cho et al., 2021). Alloys and the gaps are unchecked.", "properties": {"barrier for holes": {"bar": "missed, with too few cases, an error in a change of 0.43 eV, against a bar of 0.35 and 0.73 for predicting no change, and an error in a value of 0.58 eV, against a bar of 0.17", "least_change_taken_as_resolved": "0.75 eV"}}, "failed": {"barrier for electrons": "an error in a change of 0.83 eV, against a bar of 0.13 and 0.27 for predicting no change"}}, "warnings": "An alloy is one small ordered cell, the interfaces are undoped, and the atoms don't vibrate. Whether a layer could be grown, or would relax its strain, separate or take another structure, is untested. Each bulk layer keeps a centre of inversion, so a ferroelectric is calculated unpolarised. The superlattice's free planes can polarise. In five junctions with a titanate, barring their moves in the plane changed the r²SCAN line-up by up to 0.05 eV. Relaxed in the DFT code's r²SCAN, eleven alloys' lattice constants lay from 0.1% below to 0.8% above the interpolated ones, so an alloy's strains can be out by that much. Two B cations in equal amounts are in rock-salt order, whose gap may be far from a random alloy's. The layers share an AO plane at one interface and a BO₂ plane at the other, and the barriers are the mean of the two. Those planes leave no charge even where the cations' valences differ, so any electron gas is left out.", "definitions": "The barrier for electrons is the second layer's conduction edge less the first's, and that for holes is the first's valence edge less the second's. Of the four methods, the last is the result, and the only one that the check against measurements speaks of. The substrate only sets the lattice in the plane. Strain is positive under tension, against a lattice that in an alloy is interpolated linearly between calculated ones.", "barriers_from_the_first_layer_into_the_second_eV": {"r²SCAN": {"electrons": -0.839, "holes": 0.305}, "HSE06": {"electrons": -1.021, "holes": 0.379}, "dielectric-dependent hybrid": {"electrons": -1.055, "holes": 0.271}, "that hybrid with spin–orbit coupling": {"electrons": -1.216, "holes": 0.294}}, "calculated_alignment": "staggered (type II)", "layers": [{"material": "Sr₀.₅Pb₀.₅ZrO₃", "is_an_ordered_model_of_an_alloy": true, "strains_along_the_cell_vectors_in_the_plane_percent": [0.22, 0.22], "principal_strains_in_the_plane_percent": [0.22, 0.22], "strain_along_the_growth_percent": -0.22, "mean_bonds_A": {"Zr–O": 2.106}, "mean_B_O_B_angles_degrees": {"in the plane": 157.0, "across the plane": 156.3}, "electronic_permittivity_r2scan": 5.02, "share_of_exact_exchange": 0.199, "orbitals_of_the_edges_r2scan": {"valence": {"O 2p": 0.77, "Pb 6s": 0.221}, "conduction": {"O 2s": 0.007, "O 2p": 0.017, "Zr 4d": 0.912, "Pb 6p": 0.061}}, "gap_eV": {"r²SCAN": 3.45, "HSE06": 4.195, "dielectric-dependent hybrid": 4.514, "that hybrid with spin–orbit coupling": 4.332}, "structure_before_relaxing_A": {"symbols": ["O", "O", "O", "O", "O", "O", "O", "O", "O", "O", "O", "O", "Zr", "Zr", "Zr", "Zr", "Sr", "Pb", "Sr", "Pb"], "cell": [[5.842, 0.0, 0.0], [0.0, 5.842, 0.0], [0.0, 0.0, 8.231989]], "positions": [[1.31445, 1.60655, -0.205811], [4.23545, 1.31445, 0.205811], [1.60655, 4.52755, -0.205811], [4.52755, 4.23545, 0.205811], [0.292084, 0.0, 2.057997], [2.628916, 2.921, 2.057997], [1.31445, 1.60655, 4.321806], [4.23545, 1.31445, 3.910184], [1.60655, 4.52755, 4.321806], [4.52755, 4.23545, 3.910184], [-0.292084, 0.0, 6.173992], [3.213084, 2.921, 6.173992], [0.0, 0.0, 0.0], [2.921, 2.921, 0.0], [0.0, 0.0, 4.115995], [2.921, 2.921, 4.115995], [2.921, 0.0, 2.057997], [0.0, 2.921, 2.057997], [2.921, 0.0, 6.173992], [0.0, 2.921, 6.173992]]}, "structure_after_relaxing_A": {"symbols": ["O", "O", "O", "O", "O", "O", "O", "O", "O", "O", "O", "O", "Zr", "Zr", "Zr", "Zr", "Sr", "Pb", "Sr", "Pb"], "cell": [[5.842, 0.0, 0.0], [0.0, 5.842, 0.0], [0.0, 0.0, 8.224768]], "positions": [[1.29392, 1.629002, 7.868196], [4.168701, 1.250431, 0.284276], [1.673299, 4.591569, 7.940493], [4.54808, 4.212998, 0.356573], [0.429002, 0.073785, 2.056192], [2.500002, 2.991022, 2.056192], [1.29392, 1.629002, 4.468957], [4.168701, 1.250431, 3.828109], [1.673299, 4.591569, 4.39666], [4.54808, 4.212998, 3.755812], [5.412998, -0.073785, 6.168576], [3.341998, 2.850978, 6.168576], [0.0, 0.0, -0.0], [2.921, 2.921, -0.0], [0.0, 0.0, 4.112384], [2.921, 2.921, 4.112384], [2.949441, -0.151105, 2.056192], [-0.059453, 2.839175, 2.056192], [2.892559, 0.151105, 6.168576], [0.059453, 3.002825, 6.168576]]}}, {"material": "PbZr₀.₂₅Sn₀.₇₅O₃", "is_an_ordered_model_of_an_alloy": true, "strains_along_the_cell_vectors_in_the_plane_percent": [1.06, 1.06], "principal_strains_in_the_plane_percent": [1.06, 1.06], "strain_along_the_growth_percent": -1.23, "mean_bonds_A": {"Zr–O": 2.097, "Sn–O": 2.074}, "mean_B_O_B_angles_degrees": {"in the plane": 161.7, "across the plane": 158.2}, "electronic_permittivity_r2scan": 5.62, "share_of_exact_exchange": 0.178, "orbitals_of_the_edges_r2scan": {"valence": {"O 2s": 0.006, "O 2p": 0.77, "Sn 5p": 0.005, "Pb 6s": 0.21}, "conduction": {"O 2s": 0.136, "O 2p": 0.075, "Zr 4d": 0.015, "Pb 6p": 0.765}}, "gap_eV": {"r²SCAN": 2.916, "HSE06": 3.553, "dielectric-dependent hybrid": 3.73, "that hybrid with spin–orbit coupling": 3.409}, "structure_before_relaxing_A": {"symbols": ["O", "O", "O", "O", "O", "O", "O", "O", "O", "O", "O", "O", "Zr", "Sn", "Sn", "Sn", "Pb", "Pb", "Pb", "Pb"], "cell": [[5.842, 0.0, 0.0], [0.0, 5.842, 0.0], [0.0, 0.0, 8.123676]], "positions": [[1.31445, 1.60655, -0.203106], [4.23545, 1.31445, 0.203106], [1.60655, 4.52755, -0.203106], [4.52755, 4.23545, 0.203106], [0.29208, 0.0, 2.030919], [2.62892, 2.921, 2.030919], [1.31445, 1.60655, 4.264944], [4.23545, 1.31445, 3.858732], [1.60655, 4.52755, 4.264944], [4.52755, 4.23545, 3.858732], [-0.29208, 0.0, 6.092757], [3.21308, 2.921, 6.092757], [0.0, 0.0, 0.0], [2.921, 2.921, 0.0], [0.0, 0.0, 4.061838], [2.921, 2.921, 4.061838], [2.921, 0.0, 2.030919], [0.0, 2.921, 2.030919], [2.921, 0.0, 6.092757], [0.0, 2.921, 6.092757]]}, "structure_after_relaxing_A": {"symbols": ["O", "O", "O", "O", "O", "O", "O", "O", "O", "O", "O", "O", "Zr", "Sn", "Sn", "Sn", "Pb", "Pb", "Pb", "Pb"], "cell": [[5.842, 0.0, 0.0], [0.0, 5.842, 0.0], [-0.008299, 0.000269, 8.074474]], "positions": [[1.467653, 1.472477, 7.763638], [4.364409, 1.470561, 0.311495], [1.469292, 4.371708, 7.762979], [4.366048, 4.369792, 0.310835], [0.356344, 0.00081, 2.045166], [2.498971, 2.927845, 2.03275], [1.458586, 1.462384, 4.389531], [4.372384, 1.459878, 3.684111], [1.461317, 4.382391, 4.390363], [4.375115, 4.379884, 3.684943], [5.477357, -0.000541, 6.029308], [3.33473, 2.914424, 6.041724], [-0.0, 0.0, 0.0], [2.921, 2.921, 0.0], [-0.004149, 0.000134, 4.037237], [2.916851, 2.921134, 4.037237], [3.026477, -0.00716, 2.028383], [-0.09548, 2.918078, 2.030038], [2.807224, 0.007428, 6.046091], [0.087181, 2.92419, 6.044436]]}}], "superlattice": {"thicknesses_A": {"PbZr₀.₂₅Sn₀.₇₅O₃": 22.2, "Sr₀.₅Pb₀.₅ZrO₃": 26.7}, "atoms_held": [1, 3, 6, 8, 11, 14, 17, 20, 23, 26, 29, 31, 34, 36, 39, 42, 45, 48, 51, 53, 56, 59, 63, 66, 70, 73, 76, 79, 82, 85, 89, 92, 95, 98, 102, 105, 108, 111, 115, 118], "structure_before_relaxing_A": {"symbols": ["O", "O", "O", "O", "O", "O", "O", "O", "O", "O", "O", "O", "O", "O", "O", "O", "O", "O", "O", "O", "O", "O", "O", "O", "O", "O", "O", "O", "O", "O", "O", "O", "O", "Zr", "Zr", "Zr", "Sn", "Sn", "Sn", "Sn", "Sn", "Sn", "Sn", "Sn", "Pb", "Pb", "Pb", "Pb", "Pb", "Pb", "Pb", "Pb", "Pb", "Pb", "Pb", "O", "O", "O", "O", "O", "O", "O", "O", "O", "O", "O", "O", "O", "O", "O", "O", "O", "O", "O", "O", "O", "O", "O", "O", "O", "O", "O", "O", "O", "O", "O", "O", "O", "O", "O", "O", "O", "O", "O", "Zr", "Zr", "Zr", "Zr", "Zr", "Zr", "Zr", "Zr", "Zr", "Zr", "Zr", "Zr", "Zr", "Sr", "Sr", "Sr", "Pb", "Pb", "Pb", "Sr", "Sr", "Sr", "Sr", "Pb", "Pb", "Pb"], "cell": [[5.842, 0.0, 0.0], [0.0, 5.842, 0.0], [-0.022822, 0.00074, 48.9353]], "positions": [[1.45313, 1.472948, 48.624464], [1.467653, 1.472477, 7.763638], [1.459354, 1.472746, 15.838112], [4.35611, 1.47083, 8.385969], [4.347811, 1.471099, 16.460443], [1.454769, 4.372179, 48.623805], [1.469292, 4.371708, 7.762979], [1.460993, 4.371977, 15.837453], [4.357749, 4.370061, 8.385309], [4.34945, 4.37033, 16.459783], [0.356344, 0.00081, 2.045166], [0.348045, 0.001079, 10.11964], [0.339746, 0.001348, 18.194114], [2.498971, 2.927845, 2.03275], [2.490672, 2.928114, 10.107224], [2.482373, 2.928383, 18.181698], [1.458586, 1.462384, 4.389531], [1.450287, 1.462653, 12.464005], [1.441988, 1.462922, 20.538479], [4.372384, 1.459878, 3.684111], [4.364085, 1.460147, 11.758585], [4.355786, 1.460416, 19.833059], [1.461317, 4.382391, 4.390363], [1.453018, 4.38266, 12.464837], [1.444719, 4.382929, 20.539311], [4.375115, 4.379884, 3.684943], [4.366816, 4.380153, 11.759417], [4.358517, 4.380422, 19.833891], [5.477357, 5.841459, 6.029308], [5.469058, 5.841728, 14.103782], [3.33473, 2.914424, 6.041724], [3.326431, 2.914693, 14.116198], [3.318132, 2.914962, 22.190672], [-0.0, 0.0, 0.0], [5.833701, 0.000269, 8.074474], [5.825402, 0.000538, 16.148948], [2.912701, 2.921269, 8.074474], [2.904402, 2.921538, 16.148948], [5.837851, 0.000134, 4.037237], [5.829552, 0.000403, 12.111711], [5.821253, 0.000672, 20.186185], [2.916851, 2.921134, 4.037237], [2.908552, 2.921403, 12.111711], [2.900253, 2.921672, 20.186185], [3.026477, 5.83484, 2.028383], [3.018178, 5.835109, 10.102857], [3.009879, 5.835378, 18.177331], [5.74652, 2.918078, 2.030038], [5.738221, 2.918347, 10.104512], [5.729922, 2.918616, 18.178986], [2.807224, 0.007428, 6.046091], [2.798925, 0.007697, 14.120565], [0.087181, 2.92419, 6.044436], [0.078882, 2.924459, 14.11891], [0.070583, 2.924728, 22.193384], [1.271098, 1.629742, 23.904423], [1.271098, 1.629742, 32.129191], [1.271098, 1.629742, 40.353959], [4.145879, 1.251171, 24.545271], [4.145879, 1.251171, 32.770039], [4.145879, 1.251171, 40.994807], [4.168701, 1.250431, 0.284276], [1.650477, 4.592309, 23.97672], [1.650477, 4.592309, 32.201488], [1.650477, 4.592309, 40.426256], [4.525258, 4.213738, 24.617568], [4.525258, 4.213738, 32.842336], [4.525258, 4.213738, 41.067104], [4.54808, 4.212998, 0.356573], [0.40618, 0.074525, 26.317187], [0.40618, 0.074525, 34.541955], [0.40618, 0.074525, 42.766723], [2.47718, 2.991762, 26.317187], [2.47718, 2.991762, 34.541955], [2.47718, 2.991762, 42.766723], [1.271098, 1.629742, 28.729952], [1.271098, 1.629742, 36.95472], [1.271098, 1.629742, 45.179488], [4.145879, 1.251171, 28.089104], [4.145879, 1.251171, 36.313872], [4.145879, 1.251171, 44.53864], [1.650477, 4.592309, 28.657655], [1.650477, 4.592309, 36.882423], [1.650477, 4.592309, 45.107191], [4.525258, 4.213738, 28.016807], [4.525258, 4.213738, 36.241575], [4.525258, 4.213738, 44.466343], [5.390176, 5.768955, 22.204803], [5.390176, 5.768955, 30.429571], [5.390176, 5.768955, 38.654339], [5.390176, 5.768955, 46.879107], [3.319176, 2.851718, 30.429571], [3.319176, 2.851718, 38.654339], [3.319176, 2.851718, 46.879107], [5.819178, 0.00074, 24.260995], [5.819178, 0.00074, 32.485763], [5.819178, 0.00074, 40.710531], [2.898178, 2.92174, 24.260995], [2.898178, 2.92174, 32.485763], [2.898178, 2.92174, 40.710531], [2.921, 2.921, -0.0], [5.819178, 0.00074, 28.373379], [5.819178, 0.00074, 36.598147], [5.819178, 0.00074, 44.822915], [2.898178, 2.92174, 28.373379], [2.898178, 2.92174, 36.598147], [2.898178, 2.92174, 44.822915], [2.926619, 5.691635, 26.317187], [2.926619, 5.691635, 34.541955], [2.926619, 5.691635, 42.766723], [5.759725, 2.839915, 26.317187], [5.759725, 2.839915, 34.541955], [5.759725, 2.839915, 42.766723], [2.869737, 0.151845, 22.204803], [2.869737, 0.151845, 30.429571], [2.869737, 0.151845, 38.654339], [2.869737, 0.151845, 46.879107], [0.036631, 3.003565, 30.429571], [0.036631, 3.003565, 38.654339], [0.036631, 3.003565, 46.879107]]}, "structure_after_relaxing_A": {"symbols": ["O", "O", "O", "O", "O", "O", "O", "O", "O", "O", "O", "O", "O", "O", "O", "O", "O", "O", "O", "O", "O", "O", "O", "O", "O", "O", "O", "O", "O", "O", "O", "O", "O", "Zr", "Zr", "Zr", "Sn", "Sn", "Sn", "Sn", "Sn", "Sn", "Sn", "Sn", "Pb", "Pb", "Pb", "Pb", "Pb", "Pb", "Pb", "Pb", "Pb", "Pb", "Pb", "O", "O", "O", "O", "O", "O", "O", "O", "O", "O", "O", "O", "O", "O", "O", "O", "O", "O", "O", "O", "O", "O", "O", "O", "O", "O", "O", "O", "O", "O", "O", "O", "O", "O", "O", "O", "O", "O", "O", "Zr", "Zr", "Zr", "Zr", "Zr", "Zr", "Zr", "Zr", "Zr", "Zr", "Zr", "Zr", "Zr", "Sr", "Sr", "Sr", "Pb", "Pb", "Pb", "Sr", "Sr", "Sr", "Sr", "Pb", "Pb", "Pb"], "cell": [[5.842, 0.0, 0.0], [0.0, 5.842, 0.0], [-0.022822, 0.00074, 48.9353]], "positions": [[1.325844, 1.558901, 48.579744], [1.467653, 1.472477, 7.763638], [1.436082, 1.489579, 15.837004], [4.35611, 1.47083, 8.385969], [4.316842, 1.436469, 16.461095], [1.591761, 4.518413, 48.565711], [1.469292, 4.371708, 7.762979], [1.481191, 4.386373, 15.848961], [4.357749, 4.370061, 8.385309], [4.387567, 4.327517, 16.457862], [0.299743, -0.146148, 2.032896], [0.348045, 0.001079, 10.11964], [0.321887, 0.038126, 18.203711], [2.625094, 2.769927, 2.037655], [2.490672, 2.928114, 10.107224], [2.475057, 2.863718, 18.179309], [1.467576, 1.43324, 4.359476], [1.450287, 1.462653, 12.464005], [1.345088, 1.5512, 20.547722], [4.308186, 1.368041, 3.734376], [4.364085, 1.460147, 11.758585], [4.246524, 1.368215, 19.884644], [1.45239, 4.350188, 4.354787], [1.453018, 4.38266, 12.464837], [1.522395, 4.473826, 20.542618], [4.457269, 4.280154, 3.742855], [4.366816, 4.380153, 11.759417], [4.410096, 4.328035, 19.85528], [5.493407, 5.754063, 6.03006], [5.469058, 5.841728, 14.103782], [3.313497, 2.775914, 6.047055], [3.326431, 2.914693, 14.116198], [3.242999, 2.866793, 22.186557], [0.007345, 0.058081, -0.045956], [5.833701, 0.000269, 8.074474], [5.824108, -0.013356, 16.153186], [2.912701, 2.921269, 8.074474], [2.90638, 2.920734, 16.146989], [5.838141, 0.014519, 4.038508], [5.829552, 0.000403, 12.111711], [5.827531, -0.009728, 20.205276], [2.921481, 2.94037, 4.049988], [2.908552, 2.921403, 12.111711], [2.888252, 2.948996, 20.179645], [2.99413, 6.071593, 2.037151], [3.018178, 5.835109, 10.102857], [3.007802, 5.889885, 18.186614], [5.755586, 3.141405, 2.052106], [5.738221, 2.918347, 10.104512], [5.739246, 2.880885, 18.185241], [2.829487, 0.180643, 6.043846], [2.798925, 0.007697, 14.120565], [0.088208, 3.060573, 6.037309], [0.078882, 2.924459, 14.11891], [0.099536, 2.896219, 22.181993], [1.258789, 1.651814, 23.939289], [1.271098, 1.629742, 32.129191], [1.290332, 1.598808, 40.363257], [4.150234, 1.264923, 24.527537], [4.145879, 1.251171, 32.770039], [4.131896, 1.238299, 40.973146], [4.157733, 1.20729, 0.176423], [1.654079, 4.611107, 24.002138], [1.650477, 4.592309, 32.201488], [1.61225, 4.555426, 40.383404], [4.50216, 4.24679, 24.595402], [4.525258, 4.213738, 32.842336], [4.506009, 4.225204, 41.034365], [4.607257, 4.132938, 0.201359], [0.395681, 0.152831, 26.30849], [0.40618, 0.074525, 34.541955], [0.389955, -0.15107, 42.753915], [2.469478, 2.978456, 26.306062], [2.47718, 2.991762, 34.541955], [2.513288, 3.036202, 42.755282], [1.253087, 1.651227, 28.709797], [1.271098, 1.629742, 36.95472], [1.33428, 1.558483, 45.11059], [4.143717, 1.258137, 28.083168], [4.145879, 1.251171, 36.313872], [4.148268, 1.240652, 44.542458], [1.652424, 4.606557, 28.635208], [1.650477, 4.592309, 36.882423], [1.604837, 4.538643, 45.130084], [4.51018, 4.233095, 28.02308], [4.525258, 4.213738, 36.241575], [4.513404, 4.218585, 44.486874], [5.411867, 5.871299, 22.194535], [5.396271, 5.826672, 30.426544], [5.390176, 5.768955, 38.654339], [5.394989, 5.681829, 46.85436], [3.30107, 2.84375, 30.424413], [3.319176, 2.851718, 38.654339], [3.31836, 2.843887, 46.86132], [5.82462, -0.025261, 24.255125], [5.819178, 0.00074, 32.485763], [5.807854, 0.037439, 40.691329], [2.918294, 2.923245, 24.251539], [2.898178, 2.92174, 32.485763], [2.894098, 2.927057, 40.701792], [2.906682, 2.966133, -0.047843], [5.81391, -0.020017, 28.374569], [5.819178, 0.00074, 36.598147], [5.817201, 0.065415, 44.800125], [2.911814, 2.926272, 28.363142], [2.898178, 2.92174, 36.598147], [2.883413, 2.92586, 44.808951], [2.93025, 5.695212, 26.304026], [2.926619, 5.691635, 34.541955], [2.922417, 5.720154, 42.761887], [5.817335, 2.737902, 26.29936], [5.759725, 2.839915, 34.541955], [5.77146, 3.107206, 42.76356], [2.880635, 0.117117, 22.201856], [2.870477, 0.149574, 30.419942], [2.869737, 0.151845, 38.654339], [2.867905, 0.168128, 46.84768], [0.046658, 2.941979, 30.42073], [0.036631, 3.003565, 38.654339], [-0.01592, 3.177932, 46.872249]]}}, "run_times": ["r²SCAN relaxation of a strained layer in the DFT code, 4 runs (20 atoms): 30 to 120 s each on 16 vCPUs (AMD EPYC).", "r²SCAN bands and permittivity of a strained layer in the DFT code, 2 runs (20 atoms): 70 to 199 s each on 16 vCPUs (AMD EPYC, Intel Xeon).", "r²SCAN, HSE06, dielectric-dependent hybrid and spin–orbit levels of a strained layer in the DFT code, 2 runs (20 atoms): 147 to 500 s each on 16 vCPUs (AMD EPYC, Intel Xeon).", "r²SCAN relaxation of the superlattice (120 atoms): 524 s on 16 vCPUs (Intel Xeon)."]}